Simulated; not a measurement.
{"formula": "Ti5Ga", "space_group": "P-62m", "property": "plasma frequency and Fermi velocity", "method": {"name": "r²SCAN", "program": "The DFT code and BoltzTraP2 26.3.1", "known_error": "In our tests on 28 metals, its plasma frequencies missed the measured ones by 13% in the median and were mostly too high, most of all in the magnets Fe and FeSn, at 1.7 and 2.6 times the measured."}, "notes": ["BoltzTraP2 interpolated the bands from 440 irreducible k-points. The sums over the Fermi surface are at 300 K, without spin–orbit coupling. The plasma frequency is Drude's, unscreened. All electrons are taken to have one mean free path λ, which isn't calculated. Correlations that make electrons heavier are left out."], "values": {"plasma_frequency_eV": 2.63, "rms_fermi_velocity_1e5_m_per_s": 2.37, "resistivity_times_mean_free_path_1e-16_ohm_m2": 17.4, "lowest_plasma_frequency_eV": 2.48, "highest_plasma_frequency_eV": 2.92, "resistivity_times_mean_free_path_along_best_axis_1e-16_ohm_m2": 15.0, "resistivity_times_mean_free_path_along_worst_axis_1e-16_ohm_m2": 19.0}, "structure": {"cell": {"a": 4.998, "c": 4.62}, "sites": [["Ti", "2c", "1/3", "2/3", 0], ["Ti", "3g", 0.3174, 0, 0.5], ["Ga", "1a", 0, 0, 0]], "relaxed_in": "r²SCAN", "starting_structure": "a calculated one from the Open Quantum Materials Database"}, "ground_state": {"method": "r²SCAN", "program": "dft", "energy_above_hull_meV_per_atom": 48, "magnetic_order": "none"}, "notes_on_the_results": {"notes": ["The plasma frequency is 2.48 eV in the ab plane and 2.92 along c, with a root mean square of 2.63. On their own k-mesh, these sums have 0.78 states per eV and atom at the Fermi level.", "The resistivity times λ is 19.0 × 10⁻¹⁶ Ω m² in the ab plane and 15.0 along c, with a harmonic mean of 17.4."]}, "run_times": {"this_property": ["r²SCAN single point with band energies, 4 runs (6 atoms, 576 k-points): from 11 s (bands at 84 k-points) to 25 s (bands at 320 k-points) on 4 vCPUs (AMD EPYC), summing to 72 s.", "r²SCAN single point with band energies (6 atoms, 576 k-points, bands at 440 k-points): 9 s on 16 vCPUs (AMD EPYC).", "BoltzTraP2, band interpolation and Boltzmann transport, 3 runs (6 atoms, 6 bands): from 4 s (84 irreducible k-points) to 6 s (440 irreducible k-points) on 4 vCPUs (AMD EPYC), summing to 16 s.", "Together these used 8.3 vCPU-minutes."]}}